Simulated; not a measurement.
{"formula": "CoGa2O4", "space_group": "Imma", "property": "magnetic ground state among collinear orders", "method": {"name": "r²SCAN+U (U = 2.3 eV on Co)", "program": "dft", "known_error": "On oxides and halides with a U in our tests, it told rightly whether a magnet has a net moment or is an antiferromagnet in 158 of 184, missed measured ordered moments by 0.3 μB on average, and gave an order to 10 of 11 that really have none. Its competing phases and elements may have used one too. Put on one zero, their energies agreed within 0.13 meV per atom in nine of ten, but about one magnetic run in fifty ended in another state."}, "notes": ["The moments are spins alone, and a site's is that within a sphere whose radius is about 0.4 of its atom's shortest bond.", "In our tests on oxides, the gap in r²SCAN with a U missed measured ones by 0.5 eV on average, and was about as often too wide as too narrow."], "caution": "Some of these results are doubtful; see the notes after them.", "values": {"magnetic_order": "antiferromagnetic", "kind_of_order_is_decided_in_this_method": true, "net_moment_μB_per_formula_unit": 0.0, "site_moments_μB": {"Co": [2.59, -2.59]}, "list_of_orders": [{"order": "the ground state's order (spins opposed in all of the Co–Co pairs at 2.90 Å, none at 5.12 Å, all at 5.89 Å and none at 5.94 Å)", "energy_meV_per_magnetic_atom": -7.1}, {"order": "spins opposed in half of the Co–Co pairs at 2.90 Å, half at 5.12 Å, half at 5.89 Å and all at 5.94 Å", "energy_meV_per_magnetic_atom": -6.6}, {"order": "spins opposed in all of the Co–Co pairs at 2.90 Å, half at 5.12 Å, half at 5.89 Å and all at 5.94 Å", "energy_meV_per_magnetic_atom": -6.0}, {"order": "spins opposed in none of the Co–Co pairs at 2.90 Å, all at 5.12 Å, all at 5.89 Å and none at 5.94 Å", "energy_meV_per_magnetic_atom": -5.2}, {"order": "parallel spins", "energy_meV_per_magnetic_atom": 0}]}, "structure": {"cell": {"a": 5.794, "b": 5.936, "c": 8.355}, "sites": [["Co", "4c", 0.25, 0.25, 0.25], ["Ga", "4a", 0, 0, 0], ["Ga", "4e", 0, 0.25, 0.6345], ["O", "8h", 0, 0.0043, 0.235], ["O", "8i", 0.2349, 0.25, 0.9978]], "relaxed_in": "r²SCAN+U (U = 2.3 eV on Co)", "starting_structure": "a calculated one from the Alexandria database"}, "ground_state": {"method": "r²SCAN+U", "program": "dft", "energy_above_hull_meV_per_atom": 22}, "notes_on_the_results": {"notes": ["By their coarse meshes of k-points, the list's energies can be several meV off.", "The crystal lies 22 meV per atom above another structure of this formula, one from the Materials Project in space group Fd-3m.", "Spins are opposed in all of the Co–Co pairs at 2.90 Å. The spins form alternating (100) layers, 2.9 Å apart.", "This is the lowest state found from nine collinear starts. The list's distances and energies, per Co, are from rougher runs with fewer k-points, on the structure relaxed from parallel spins. With the full k-points, and relaxed only where that promised a gain, this state lies 7.1 meV per Co below parallel spins. Relaxing this order promised next to no gain, so its structure is the one to which the parallel start relaxed. The list leaves out further states, from −4.9 up.", "The electrons with a U may settle in several states, and this is the lowest that a search found in this cell."]}}